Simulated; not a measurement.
{"film": "amorphous In–Ga–Zn oxide (In:Ga:Zn = 2:3:1)", "defect": "one added H", "method": "Plane-wave PAW DFT in VASP 6.6.1, with the potentials In_d, Ga_d_GW, Zn, O and H, at 450 eV, in a periodic amorphous cell of about 72 metal atoms, made self-consistent at the one k-point (¼, ¼, ¼). Each run begins with a rough one in PBEsol, which in a charged cell gives a BRMIX warning, as it starts from neutral atoms. Every run is a single point at a structure that r²SCAN relaxed in our DFT code, in a cell that a learned potential had quenched. A defect's structure is a minimum from a search about one site. It needn't be the lowest there, nor its charge the stable one. The cell has one defect for about 100 O, and a uniform background cancels any charge. Its O are matched to the perfect film's by the least movement, which also names any vacant site, and a distance from the defect is from the nearest of that site and its H. r²SCAN and LAK are meta-GGAs, and HSE06 is a screened hybrid. A shift is a core electron's binding energy, as XPS sees it, less its element's mean in the perfect cell. An initial-state shift has no hole, and is that of the depth of r²SCAN's 1s level, for the metals too. A shift with the hole comes from the cost in total energy of taking an electron from one atom's O 1s, In 3d, Ga 2p or Zn 2p shell and out of the cell, while the valence electrons relax, without spin, and the atoms and the other core electrons are held. That cost less the 1s level's depth is set against its mean over eight O, or two atoms of that metal, drawn at random from the perfect cell, and the difference is added to the initial-state shift. A defect's cell is aligned with the perfect one on the levels of the half of the atoms that lie furthest from the defect. The atoms described are any hydroxyl's O, the nearest metal to any H on metal and, where electrons are trapped, the nearby metal or pair of metals whose spheres gain most s electrons in r²SCAN. Beside an H, those must also match the metals that hold the electrons in our DFT code. If that leaves no O or no metal, the most changed one is added, which is that within 4 Å whose 1s level the defect moves most, up or down. In, Ga and Zn count as bonded to O within 2.65, 2.35 and 2.5 Å, and to H within 2.45, 2.2 and 2.25, and H to O within 1.3.", "film's_making": "The film is modelled by 8 cubic, periodic and stoichiometric cells of 174 atoms, with no surface and no hydrogen of their own. A learned potential cooled each from a melt, at 10 K/ps from 1,900 to 700 K, at no pressure. r²SCAN relaxed the cells to zero pressure, though a cube keeps a shear stress of about 1 GPa, and aged them: it put a vacancy (neutral, and +2) or a proton at each O, or a hydride beside each metal atom, relaxed, undid that and relaxed again, and kept any form that was over 0.04 eV lower with no O–O or metal–metal bond. A wider search can still find lower ones. A sputtered or ALD film isn't made so, and its structure may differ.", "known_errors": "An initial-state shift can have the wrong sign beside a defect: in our first 450 or so defects, r²SCAN's hole added 0.4 to 1.0 eV at a hydroxyl, and took 0.3 to 1.0 eV from a metal with trapped electrons, 0.2 ± 0.1 from a hydride's metal and 0.1 ± 0.2 from an O beside a vacancy. Beside a charged defect that was alone, with no free carriers, the shifts would be roughly 0.2 eV higher for each positive charge and lower for each negative one, which can be 100% of them, and that isn't added. The few drawn atoms leave the zero of the shifts with a hole unsure by about 0.04 eV, or 8% of a shift of 0.5 eV. In five defects' cells, a cutoff of 600 eV or four k-points moved r²SCAN's shifts by at most 0.01 eV, or 2% of their mean size. Between gases, such shifts were within about 5% of those of PySCF with all electrons, though each metal had only two or three gases. No larger cell was tried, and no second code has repeated a film.", "lab_check": "Against hydroxyls' measured O 1s shifts in eight crystalline hydroxides and oxyhydroxides, r²SCAN's were 14% (0.16 eV) off on average, mostly too small, which passes our bar of 25%. LAK's and HSE06's were 12% off. In amorphous InGaZnO₄, ZnGa₂O₄ and ZnAl₂O₄, seven separations of O 1s from a metal's line, less the same in that metal's own oxide, were 92% (0.23 eV) off in r²SCAN, which misses that bar, though the sources themselves scatter by 0.1 to 0.3 eV. The shifts of metal–metal bonds in GaSe and InSe had the right sign and were 33% too small, but are too few for a test. No shift at a vacancy or a hydride was checked.", "series": "XPS shifts: added H atoms in amorphous In–Ga–Zn oxide (In:Ga:Zn = 2:3:1)", "cell": {"name": "cell 7, site 93, from a later search", "atoms_with_no_defect": "In24 Ga36 Zn12 O102", "side_Å": 12.98, "film's_density_g/cm³": 5.81}, "charge": "+1", "hydrogen_is": "a hydroxyl", "atoms_within_4_Å_of_the_defect_or_described_below,_by_their_numbers_in_this_cell,_xyz_in_Å": "H 174: 0.00 0.00 0.00; O 166: 0.51 -0.83 -0.31; O 125: -0.66 1.30 0.64; Ga 46: 0.26 1.13 2.22; In 10: 0.13 -0.82 -2.47; O 155: 1.98 0.94 1.43; Zn 69: -0.35 -2.64 -0.06; O 142: -1.03 0.88 -2.30; In 2: 2.54 -0.97 0.64; Ga 26: -2.35 1.05 1.15; O 109: 1.74 1.02 -2.48; O 126: -0.77 -0.13 3.11; Ga 25: 0.28 2.21 -2.41; O 93: -1.20 -2.39 -1.90; O 170: -3.11 -0.64 0.94; Zn 62: 2.18 2.55 0.12; O 96: 0.62 3.28 -0.98; O 108: 1.44 -3.12 0.70", "atoms": [{"line": "O 1s of atom 166", "is": "a hydroxyl's O", "neighbours_(and_how_many_O_each_metal_has)": "Zn at 2.02 Å (4 O), In at 2.19 Å (6 O), In at 2.25 Å (6 O); H at 1.017 Å", "from_the_defect_Å": 1.02, "in_the_perfect_film": "Zn at 1.96 Å (4 O), In at 2.02 Å (4 O), In at 2.08 Å (5 O)", "moved_from_there_Å": 0.4, "initial-state_shift_in_r²SCAN_eV": 0.77, "of_which_the_change_from_the_perfect_film_eV": 1.2, "shift_with_the_hole_eV": {"r²SCAN": 1.16, "LAK": 1.24, "HSE06": 1.17}}, {"line": "In 3d of atom 2", "is": "the most changed metal within 4 Å", "neighbours": "O at 2.13, 2.14, 2.15, 2.19, 2.25 and 2.41 Å; nearest metal Ga at 3.15 Å", "from_the_defect_Å": 2.79, "in_the_perfect_film": "O at 2.08, 2.09, 2.10, 2.11 and 2.16 Å; nearest metal Ga at 3.07 Å", "moved_from_there_Å": 0.26, "initial-state_shift_in_r²SCAN_eV": 0.15, "of_which_the_change_from_the_perfect_film_eV": 0.46, "shift_with_the_hole_eV": {"r²SCAN": 0.17, "LAK": 0.16, "HSE06": 0.18}}], "other_atoms_within_4_Å": {"columns": "the atom (and its neighbours), its distance from the defect in Å, its initial-state shift in r²SCAN, and the change in that from the perfect film, in eV", "rows": ["O 125 (Ga2) 1.59 -0.28 0.18", "Ga 46 (4 O) 2.51 -0.11 0.33", "In 10 (6 O, was 4 O) 2.61 0.15 0.42", "O 155 (InGaZn2) 2.62 0.47 0.27", "Zn 69 (4 O) 2.67 0.51 0.30", "O 142 (InGa2, was In2Ga2) 2.67 0.24 -0.35", "Ga 26 (4 O) 2.82 -0.03 -0.03", "O 109 (InGa2, was Ga2) 3.19 -0.03 -0.09", "O 126 (InGa2, was InGaZn) 3.20 0.03 0.28", "Ga 25 (4 O) 3.28 -0.15 -0.22", "O 93 (In3Zn, was In3) 3.28 0.10 0.82", "O 170 (InGa2) 3.31 0.21 -0.04", "Zn 62 (4 O) 3.35 0.24 0.07", "O 96 (Ga2Zn) 3.48 0.23 0.14", "O 108 (In2GaZn, was InGa2Zn) 3.51 0.00 0.00"]}, "initial-state_shifts_in_r²SCAN_of_the_cell's_101_O_other_than_a_hydroxyl's": {"mean_change_from_the_perfect_film_of_the_9_within_4_Å_eV": 0.13, "greatest_eV": {"here": 0.7, "at_the_same_sites_in_the_perfect_film": 0.7}, "number_over_+0.8_eV": {"here": 0, "at_the_same_sites_in_the_perfect_film": 0}}, "rough_addition_to_the_shifts_beside_the_defect_if_it_were_alone,_with_no_background_or_free_carriers,_as_a_point_charge_in_the_film's_calculated_static_permittivity_eV": 0.2, "mean_seconds_for_one_hole_on_16_vCPUs,_with_the_last_two_starting_from_r²SCAN's_orbitals": {"the start in PBEsol": 238, "r²SCAN": 377, "LAK": 454, "HSE06": 2053}, "run_times": ["r²SCAN ground state, with core levels and field gradients, in VASP, 2 runs (174 to 175 atoms): 748 to 753 s each on 16 vCPUs (AMD EPYC).", "single points with a core hole in r²SCAN, then LAK, then HSE06, in VASP, 2 runs (175 atoms): 2,420 to 3,826 s each on 16 vCPUs (Intel Xeon).", "LAK ground state, with core levels and field gradients, in VASP (175 atoms): 772 s on 16 vCPUs (AMD EPYC).", "HSE06 ground state, with core levels and field gradients, in VASP (175 atoms): 3,418 s on 16 vCPUs (Intel Xeon)."]}